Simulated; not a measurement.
{"formula": "VSe2", "space_group": "P-3m1", "property": "a calculation that gave no result", "of": {"calculation": "the vibrations' shifts with pressure"}, "method": {"name": "the vibrations' shifts with pressure, for the crystal as relaxed in r²SCAN+rVV10", "program": "dft"}, "notes": ["The remaining notes are on the crystal's structure and ground state.", "Without a U, r²SCAN+rVV10 can turn an insulating sulfide or selenide with moments into a metal, as r²SCAN did GaV₄S₈ in our tests, though most such metals had no gap in HSE06 either.", "r²SCAN+rVV10 can give a metal moments that are too large, or that the real one lacks, and can choose the wrong order."], "caution": "The crystal's structure or ground state is in some doubt; see the notes after the results.", "structure": {"cell": {"a": 3.407, "c": 6.127}, "sites": [["V", "1a", 0, 0, 0], ["Se", "2d", "1/3", "2/3", 0.2498]], "relaxed_in": "r²SCAN+rVV10", "starting_structure": "a calculated one from the Materials Project"}, "ground_state": {"method": "r²SCAN+rVV10", "program": "dft", "energy_above_hull_meV_per_atom": 11, "magnetic_order": "ferromagnetic", "kind_of_order_is_decided_in_this_method": false}, "notes_on_the_results": {"notes": ["The force constants of the relaxed, squeezed and stretched cells couldn't all be had. The electrons, or their response, did not reach self-consistency.", "The remaining notes are on the crystal's structure and ground state.", "Another structure of this formula, one built by analogy with a form of TaSe₂, in space group R3m, lies 5 meV per atom below the crystal.", "The magnetic order is undecided, since the lowest states are too close to rank with confidence."]}, "run_times": {"this_calculation": ["r²SCAN+rVV10 relaxation in a fixed cell, 7 runs (3 atoms, 3,993 k-points, spin-polarised): from 9 s (1 step) to 19 s (3 steps) on 16 vCPUs (AMD EPYC), summing to 1.7 min.", "r²SCAN+rVV10 finite-difference Γ-point phonons with their ground state, with its SCF unconverged, 2 runs (3 atoms, 3,993 k-points, spin-polarised): 7.1 to 13 min each on 16 vCPUs (AMD EPYC).", "Together these used 5.9 vCPU-hours."]}}